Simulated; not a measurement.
{"formula": "Sc3Ru3BP2", "space_group": "P-62m", "property": "orbital make-up of the electronic states", "method": {"name": "r²SCAN, with Löwdin's projections of the states", "program": "our DFT code", "known_error": "In our tests on 61 crystals, our DFT code and VASP agreed within 0.05 eV on a centre and 1 point on a share nine times in ten, but another choice of orbitals often changes a share by 10 to 60% of itself, and typically moves a centre by 0.1 eV, or by 0.3 for an early metal's d and 0.7 for a metal's p."}, "notes": ["Our DFT code projects the states on free atoms' orbitals, made orthogonal by Löwdin's method, and our own script averages over energy, so counts and shares are approximate.", "A shell's centre is the mean energy of the middle 80% of its filled states, over all its element's atoms, and its marks are the means around their 10% and 90% points. Its count includes its share of the bonds, so a formally empty shell has one too.", "Energies are from the Fermi level, and states are counted down to −12 eV, or −17 for Sc 3d, B 2p and P 3p. A shell may have gaps between its marks, so its centre is a mean and needn't be a level. Weight in a distant band can pull a mark far out, and the centre too.", "Densities of states are of both spins, and are converged to about 5%, except beside narrow peaks and in dips. Those at the Fermi level are averaged over about 0.1 eV, so beside a steep edge they take in its tail.", "The rest of the states lies in shells that aren't named, such as most elements' outer s, or in no orbital, as between the atoms. Most metals' empty p shells aren't projected on, so their neighbours' counts and shares take in part of that weight.", "The d shell of Sc is wide enough to take in part of the neighbours' states, so its weight in the filled states and at the Fermi level can be too high."], "values": {"filled_shells": {"Sc 3d": {"electrons_per_atom": 1.9, "centre_eV": -2.79, "lower_mark_eV": -7.2, "upper_mark_eV": -0.8}, "Ru 4d": {"electrons_per_atom": 7.3, "centre_eV": -2.62, "lower_mark_eV": -5.1, "upper_mark_eV": -1.0}, "B 2p": {"electrons_per_atom": 2.5, "centre_eV": -3.72, "lower_mark_eV": -5.5, "upper_mark_eV": -1.3}, "P 3p": {"electrons_per_atom": 3.8, "centre_eV": -4.06, "lower_mark_eV": -5.8, "upper_mark_eV": -1.3}}, "states_at_the_fermi_level_per_eV_per_atom": 0.19, "mean_states_per_eV_per_atom_in_ranges_from_the_fermi_level": {"−1.5 to 0 eV": 0.63, "−0.3 to 0 eV": 0.25, "0 to 0.3 eV": 0.14, "0 to 1.5 eV": 0.42}, "shares_at_the_fermi_level_percent": {"Ru 4d": 55, "Sc 3d": 24, "P 3p": 11, "B 2p": 3, "the rest": 7}, "states_at_the_fermi_level_per_eV_per_atom_of_its_element": {"Sc 3d": 0.13, "Ru 4d": 0.31, "B 2p": 0.052, "P 3p": 0.091}}, "structure": {"cell": {"a": 6.57, "c": 3.394}, "sites": [["Sc", "3f", 0.3932, 0, 0], ["Ru", "3g", 0.7615, 0, 0.5], ["B", "1a", 0, 0, 0], ["P", "2d", "1/3", "2/3", 0.5]], "relaxed_in": "r²SCAN", "starting_structure": "a calculated one, made by putting other elements into a structure from the Materials Project or the Crystallography Open Database and relaxing it with the learned potential PET-OMat"}, "ground_state": {"method": "r²SCAN", "program": "our DFT code", "energy_above_hull_meV_per_atom": 0, "magnetic_order": "none"}, "notes_on_the_results": {"notes": ["Within 1.5 eV of the Fermi level the density of states, per eV and atom and averaged over about 0.1 eV, is highest (1.10) at −1.35 eV. It stays above half of that from −2.83 to −0.73 eV, which reaches beyond those 1.5 eV. Within 1.5 eV of the Fermi level it is lowest (0.12) at +0.25 eV."]}, "run_times": {"this_property": ["Our DFT code, r²SCAN single point with density of states (9 atoms, 396 k-points, 2,736-point k-mesh for the density of states): 72 s on 4 vCPUs (AMD EPYC)."]}}